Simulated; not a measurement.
{"formula": "AlPSe2S2", "space_group": "P222", "property": "relaxed structure and formation energy", "method": {"name": "r²SCAN+rVV10", "program": "dft", "known_error": "On crystals of molecules or chains in our tests, it missed measured formation enthalpies by 0.07 eV per atom and volumes by 3% on average. Its competing phases and elements may have used any of our builds. Put on one zero, their energies agreed within 0.13 meV per atom in nine of ten, but about one magnetic run in fifty ended in another state."}, "notes": ["The hull is built from a list of measured and predicted phases of these elements, in the same method. Most of those were relaxed by a learned potential and then loosely by DFT, which in a few left the potential's cell as it was.", "A label such as Al1 counts that element's sites, in the structure's order.", "Our list of phases has no other structure of this formula, so none was compared.", "The gap in r²SCAN+rVV10 is typically 20 to 30% too narrow, by our tests."], "caution": "Some of these results are doubtful; see the notes after them.", "values": {"formation_energy_eV_per_atom": -0.548, "energy_above_hull_meV_per_atom": 35, "cohesive_energy_eV_per_atom": 3.69, "band_gap_eV": 1.81, "gap_is_direct": false, "least_direct_gap_eV": 2.13, "density_g_per_cm3": 2.86, "volume_Å3_per_atom": 27.05, "magnetic_order": "none", "dimensions_of_bonding": 1, "is_polar": false, "nearest_neighbours_Å": {"P–S": 2.06, "P–Se": 2.22, "Al–S": 2.25, "Al–Se": 2.38}, "neighbours": {"Al1": "4 S at 2.25 Å [AlS₄ tetrahedron, angles 92 to 121°]", "Al2": "4 Se at 2.38 Å [AlSe₄ tetrahedron, angles 95 to 119°]", "P1": "4 S at 2.06 Å", "P2": "4 Se at 2.22 Å", "Se": "1 P at 2.22 Å and 1 Al at 2.38 Å (P–Se–Al 80°)", "S": "1 P at 2.06 Å and 1 Al at 2.25 Å (P–S–Al 82°)"}, "lowest_mixture_of_other_formulas": [{"formula": "Al4(P2S6)3", "space_group": "C2", "share_of_atoms": 0.366, "formation_energy_eV_per_atom": -0.632, "structure_is_from": "the Materials Project"}, {"formula": "AlPSe4", "space_group": "P-42c", "share_of_atoms": 0.294, "formation_energy_eV_per_atom": -0.471, "structure_is_by_analogy": true}, {"formula": "P2Se7", "space_group": "P-1", "share_of_atoms": 0.176, "formation_energy_eV_per_atom": -0.041, "structure_is_by_analogy": true}, {"formula": "Al2S3", "space_group": "I4_1/amd", "share_of_atoms": 0.163, "formation_energy_eV_per_atom": -1.26, "structure_is_from": "the Materials Project"}], "energy_above_that_mixture_meV_per_atom": 35}, "structure": {"cell": {"a": 5.672, "b": 5.939, "c": 9.637}, "sites": [["Al", "1a", 0, 0, 0], ["Al", "1f", 0.5, 0, 0.5], ["P", "1b", 0.5, 0, 0], ["P", "1h", 0.5, 0.5, 0.5], ["Se", "4u", 0.275, 0.2716, 0.3749], ["S", "4u", 0.2748, 0.1989, 0.8847]], "relaxed_in": "r²SCAN+rVV10", "before_relaxation": {"source": "a calculated one, made by putting other elements into a structure from the Materials Project or the Crystallography Open Database and relaxing it with the learned potential PET-OMat", "space_group": "P222", "cell": {"a": 5.72, "b": 6.059, "c": 12.251}, "sites": [["Al", "1a", 0, 0, 0], ["Al", "1f", 0.5, 0, 0.5], ["P", "1b", 0.5, 0, 0], ["P", "1h", 0.5, 0.5, 0.5], ["Se", "4u", 0.2894, 0.2724, 0.3951], ["S", "4u", 0.277, 0.189, 0.9054]]}}, "notes_on_the_results": {"notes": ["DFT reaches this structure both by itself and after a learned potential has taken the relaxation's first steps. Its relaxation looked for no distortion of lower symmetry, except any that an order of spins or orbitals brings. A separate calculation of its harmonic phonons, in the same method, gave an imaginary mode. That may mean that the crystal would distort at 0 K. These values are for the structure as given.", "The crystal's relaxation moved far from the starting structure.", "Through its 4 S, Al1 shares edges with 2 P. Through its 4 Se, Al2 shares edges with 2 P. Through its 4 S, P1 shares edges with 2 Al. Through its 4 Se, P2 shares edges with 2 Al.", "The strongest bonds, judged by their lengths, form chains, and the shortest contact between those is Se–S at 3.60 Å.", "The formation energy is relative to fcc Al, black P (measured enthalpies usually start from red P or else from white P, which lies higher), trigonal Se and orthorhombic S₈.", "No moments survive from a start with parallel spins.", "The band gap is indirect, from the zone-boundary point k = (0.5, 0, 0) to the zone-boundary point k = (0.5, 0.5, 0). The least direct gap lies at the zone-boundary point k = (0.5, 0.5, 0). Here k is in the reciprocal axes of the conventional cell."]}, "run_times": {"relaxation_and_ground_state": ["r²SCAN+rVV10 single point, 2 runs (12 atoms, spin-polarised): 12 s (36 k-points) and 2.1 min (24 k-points) on 4 vCPUs (AMD EPYC).", "r²SCAN+rVV10 relaxation, 4 runs (12 atoms): from 11 s (18 k-points, 3 steps) to 36 s (18 k-points, 8 steps) on 4 vCPUs, summing to 83 s.", "r²SCAN+rVV10 relaxation (12 atoms, 120 k-points, 2 steps): 9 s on 16 vCPUs (Intel Xeon).", "r²SCAN+rVV10 single point with band energies, 2 runs (12 atoms, 36 k-points): 22 s (bands at 26 k-points) and 31 s (bands at 67 k-points) on 4 vCPUs (Intel Xeon).", "Together these used 21 vCPU-minutes."]}}